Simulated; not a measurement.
{"formula": "Ti4GaC3", "space_group": "P6_3/mmc", "property": "shifts of the vibrations at Γ with pressure", "method": {"name": "harmonic modes at Γ, from force constants by perturbation theory in r²SCAN, in cells with 2% less and more volume, with the shape and atoms relaxed", "program": "The DFT code, with our own scripts for the modes and their slopes", "known_error": "In our only test on a metal, Sb, the slope was nearly twice the measured one, while in 14 insulators without moments, half of 62 measured slopes, all under 10 cm⁻¹ per GPa, were met within 0.4."}, "notes": ["A Grüneisen parameter is −d ln ν/d ln V, and a slope is that times the frequency over the bulk modulus, both at zero pressure and 0 K.", "In our tests, two codes' Grüneisen parameters differed by up to 0.15 for lines above 170 cm⁻¹, and mostly by up to 0.4 for those from 90 to 150, and none under 90 was compared. For a line near 90 cm⁻¹ that pressure softens fast, they were −5.9 and −4.4.", "In our tests on 20 non-magnetic metals in r²SCAN, 1.5 times the k-points along each axis changed the highest line's Grüneisen parameter by 3% or less in 18, and by 10 and 14% in the other two.", "The k-points can move a metal's low modes far: in our tests a denser mesh raised one by half in one metal, and made a large imaginary one real in another."], "caution": "Some of these results are doubtful; see the notes after them.", "structure": {"cell": {"a": 3.08, "c": 23.174}, "sites": [["Ti", "4e", 0, 0, 0.1554], ["Ti", "4f", "1/3", "2/3", 0.0517], ["Ga", "2c", "1/3", "2/3", 0.25], ["C", "2a", 0, 0, 0], ["C", "4f", "1/3", "2/3", 0.6099]], "relaxed_in": "r²SCAN", "starting_structure": "a calculated one from the Materials Project"}, "values": {"highest_mode_slope_cm-1_per_GPa": 3.7, "highest_mode_gruneisen_parameter": 0.97, "least_gruneisen_parameter_of_modes_from_50_cm-1": 0.96, "modes": [{"frequency_cm-1": 65, "symmetry": "E2u", "allowed_in": "neither Raman nor infrared", "gruneisen_parameter": 2.1, "slope_cm-1_per_GPa": 0.7, "kinetic_energy_and_motion": "Ti 84%, C 16%"}, {"frequency_cm-1": 78, "symmetry": "E2g", "allowed_in": "Raman", "gruneisen_parameter": 1.8, "slope_cm-1_per_GPa": 0.8, "kinetic_energy_and_motion": "Ga 77%, Ti 20%"}, {"frequency_cm-1": 100, "symmetry": "B2u", "allowed_in": "neither Raman nor infrared", "gruneisen_parameter": 2.4, "slope_cm-1_per_GPa": 1.3, "kinetic_energy_and_motion": "Ti 85%"}, {"frequency_cm-1": 110, "symmetry": "E1u", "allowed_in": "infrared", "gruneisen_parameter": 2.5, "slope_cm-1_per_GPa": 1.5, "kinetic_energy_and_motion": "Ga 75%, Ti 21%"}, {"frequency_cm-1": 129, "symmetry": "B1g", "allowed_in": "neither Raman nor infrared", "gruneisen_parameter": 1.3, "slope_cm-1_per_GPa": 0.9, "kinetic_energy_and_motion": "Ga 64%, Ti 32%"}, {"frequency_cm-1": 145, "symmetry": "E1g", "allowed_in": "Raman", "gruneisen_parameter": 1.6, "slope_cm-1_per_GPa": 1.2, "kinetic_energy_and_motion": "Ti 89%"}, {"frequency_cm-1": 150, "symmetry": "E2g", "allowed_in": "Raman", "gruneisen_parameter": 2.0, "slope_cm-1_per_GPa": 1.6, "kinetic_energy_and_motion": "Ti 69%, Ga 23%"}, {"frequency_cm-1": 199, "symmetry": "A2u", "allowed_in": "infrared", "gruneisen_parameter": 2.26, "slope_cm-1_per_GPa": 2.4, "kinetic_energy_and_motion": "Ga 69%, Ti 29%"}, {"frequency_cm-1": 219, "symmetry": "E1u", "allowed_in": "infrared", "gruneisen_parameter": 1.51, "slope_cm-1_per_GPa": 1.8, "kinetic_energy_and_motion": "Ti 92%"}, {"frequency_cm-1": 220, "symmetry": "E2u", "allowed_in": "neither Raman nor infrared", "gruneisen_parameter": 1.46, "slope_cm-1_per_GPa": 1.7, "kinetic_energy_and_motion": "Ti 94%"}, {"frequency_cm-1": 221, "symmetry": "A1g", "allowed_in": "Raman", "gruneisen_parameter": 1.57, "slope_cm-1_per_GPa": 1.9, "kinetic_energy_and_motion": "Ti 90%"}, {"frequency_cm-1": 264, "symmetry": "B1g", "allowed_in": "neither Raman nor infrared", "gruneisen_parameter": 2.07, "slope_cm-1_per_GPa": 2.9, "kinetic_energy_and_motion": "Ti 59%, Ga 35%"}, {"frequency_cm-1": 272, "symmetry": "E2g", "allowed_in": "Raman", "gruneisen_parameter": 1.42, "slope_cm-1_per_GPa": 2.1, "kinetic_energy_and_motion": "Ti 100%"}, {"frequency_cm-1": 272, "symmetry": "E1g", "allowed_in": "Raman", "gruneisen_parameter": 1.41, "slope_cm-1_per_GPa": 2.1, "kinetic_energy_and_motion": "Ti 100%"}, {"frequency_cm-1": 331, "symmetry": "B2u", "allowed_in": "neither Raman nor infrared", "gruneisen_parameter": 1.48, "slope_cm-1_per_GPa": 2.6, "kinetic_energy_and_motion": "Ti 95%"}, {"frequency_cm-1": 345, "symmetry": "A2u", "allowed_in": "infrared", "gruneisen_parameter": 1.62, "slope_cm-1_per_GPa": 3.0, "kinetic_energy_and_motion": "Ti 86%"}, {"frequency_cm-1": 440, "symmetry": "A1g", "allowed_in": "Raman", "gruneisen_parameter": 1.09, "slope_cm-1_per_GPa": 2.6, "kinetic_energy_and_motion": "Ti 100%"}, {"frequency_cm-1": 442, "symmetry": "B1g", "allowed_in": "neither Raman nor infrared", "gruneisen_parameter": 1.14, "slope_cm-1_per_GPa": 2.7, "kinetic_energy_and_motion": "Ti 99%"}, {"frequency_cm-1": 512, "symmetry": "A2u", "allowed_in": "infrared", "gruneisen_parameter": 1.27, "slope_cm-1_per_GPa": 3.5, "kinetic_energy_and_motion": "C 84%, Ti 16%; stretches Ti–C"}, {"frequency_cm-1": 521, "symmetry": "B2u", "allowed_in": "neither Raman nor infrared", "gruneisen_parameter": 1.31, "slope_cm-1_per_GPa": 3.7, "kinetic_energy_and_motion": "C 85%, Ti 15%; stretches Ti–C"}, {"frequency_cm-1": 601, "symmetry": "E2g", "allowed_in": "Raman", "gruneisen_parameter": 1.11, "slope_cm-1_per_GPa": 3.6, "kinetic_energy_and_motion": "C 88%; stretches Ti–C"}, {"frequency_cm-1": 601, "symmetry": "E1g", "allowed_in": "Raman", "gruneisen_parameter": 1.11, "slope_cm-1_per_GPa": 3.6, "kinetic_energy_and_motion": "C 89%; stretches Ti–C"}, {"frequency_cm-1": 605, "symmetry": "E2u", "allowed_in": "neither Raman nor infrared", "gruneisen_parameter": 1.15, "slope_cm-1_per_GPa": 3.7, "kinetic_energy_and_motion": "C 85%, Ti 15%; stretches Ti–C"}, {"frequency_cm-1": 605, "symmetry": "E1u", "allowed_in": "infrared", "gruneisen_parameter": 1.15, "slope_cm-1_per_GPa": 3.8, "kinetic_energy_and_motion": "C 85%, Ti 15%; stretches Ti–C"}, {"frequency_cm-1": 619, "symmetry": "E2u", "allowed_in": "neither Raman nor infrared", "gruneisen_parameter": 1.05, "slope_cm-1_per_GPa": 3.5, "kinetic_energy_and_motion": "C 93%; stretches Ti–C"}, {"frequency_cm-1": 619, "symmetry": "E1u", "allowed_in": "infrared", "gruneisen_parameter": 1.06, "slope_cm-1_per_GPa": 3.5, "kinetic_energy_and_motion": "C 93%; stretches Ti–C"}, {"frequency_cm-1": 623, "symmetry": "B1g", "allowed_in": "neither Raman nor infrared", "gruneisen_parameter": 1.08, "slope_cm-1_per_GPa": 3.6, "kinetic_energy_and_motion": "C 90%; stretches Ti–C"}, {"frequency_cm-1": 629, "symmetry": "A1g", "allowed_in": "Raman", "gruneisen_parameter": 1.09, "slope_cm-1_per_GPa": 3.7, "kinetic_energy_and_motion": "C 90%; stretches Ti–C"}, {"frequency_cm-1": 697, "symmetry": "A2u", "allowed_in": "infrared", "gruneisen_parameter": 0.96, "slope_cm-1_per_GPa": 3.6, "kinetic_energy_and_motion": "C 95%; stretches Ti–C"}, {"frequency_cm-1": 700, "symmetry": "B2u", "allowed_in": "neither Raman nor infrared", "gruneisen_parameter": 0.97, "slope_cm-1_per_GPa": 3.7, "kinetic_energy_and_motion": "C 95%; stretches Ti–C"}], "bulk_modulus_GPa": 186, "percent_change_of_axes_for_1_percent_of_volume": {"a": 0.3, "c": 0.39}}, "ground_state": {"method": "r²SCAN", "program": "dft", "energy_above_hull_meV_per_atom": 0, "magnetic_order": "none"}, "notes_on_the_results": {"notes": ["If it's really a metal, free electrons largely hide the infrared lines.", "A separate calculation of its harmonic spectrum, by frozen waves, found no imaginary mode at its own wavevectors."]}, "run_times": {"this_property": ["r²SCAN relaxation in a fixed cell, 5 runs (16 atoms, 768 k-points): from 9 s (3 steps) to 52 s (5 steps) on 16 vCPUs, summing to 2.7 min.", "r²SCAN DFPT Γ-point phonons with their ground state, 3 runs (16 atoms, 768 k-points): 11 to 52 min each on 16 vCPUs, summing to 92 min.", "Together these used 25 vCPU-hours."]}}